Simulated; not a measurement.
{"formula": "LaThTaN4", "space_group": "I4mm", "property": "effective masses", "method": {"name": "r²SCAN without spin–orbit coupling or phonons, as the bare bands' conductivity masses, averaged over each edge's carriers at 300 K", "program": "The DFT code and BoltzTraP2 26.3.1", "known_error": "We have no test on the bands of thorium, whose masses depend strongly on the functional."}, "notes": ["A carrier's mass is the harmonic mean over directions.", "The distance to the next band is the least at one k-point, among the states within 0.1 eV of the edge.", "Values are capped at 50 mₑ. A heavier mass is only rough, and the interpolation's noise can make it far too light.", "In reality an actinide's 5f bands are much changed by spin–orbit coupling and by correlation, which are left out, so the figures for any edge that is made of them are only a rough guide.", "Coordinates of k are in the reciprocal axes of the conventional cell."], "caution": "Some of these results are doubtful; see the notes after them.", "values": {"electron_mass_mₑ": 0.23, "electron_masses_by_direction_mₑ": {"in the ab plane": 0.15, "along c": "over 50"}, "electron_density_of_states_mass_mₑ": 0.91, "effective_density_of_conduction_states_at_300_K_per_cm3": 2.2e+19, "conduction_bottom_at": "Γ", "distance_to_the_next_conduction_band_eV": 0.42, "hole_mass_mₑ": 0.79, "hole_masses_by_direction_mₑ": {"in the ab plane": 2.2, "along c": 0.34}, "hole_density_of_states_mass_mₑ": 2.7, "effective_density_of_valence_states_at_300_K_per_cm3": 1.1e+20, "valence_top_at": "near k = (0.16, 0.16, 0)", "distance_to_the_next_valence_band_eV": 0.41}, "structure": {"cell": {"a": 4.005, "c": 12.818}, "sites": [["La", "2a", 0, 0, 0], ["Th", "2a", 0, 0, 0.2902], ["Ta", "2a", 0, 0, 0.6419], ["N", "2a", 0, 0, 0.4827], ["N", "2a", 0, 0, 0.8244], ["N", "4b", 0, 0.5, 0.1633]], "relaxed_in": "r²SCAN", "starting_structure": "a calculated one from the Alexandria database"}, "ground_state": {"method": "r²SCAN", "program": "dft", "energy_above_hull_meV_per_atom": 11, "magnetic_order": "none"}, "notes_on_the_results": {"notes": ["Electrons, whose edge lies at Γ: 0.15 mₑ in the ab plane and 430 along c, with a harmonic mean of 0.23. Their density-of-states mass, with all bands and valleys, is 0.91 mₑ. At the edge's own wavevector, the next band lies 1.24 eV higher. Among the states within 0.1 eV of the edge, that vertical distance falls to about 0.42 eV.", "The gap of these bands, 0.45 eV, is well under HSE06's with spin–orbit coupling, 0.97, so a light band's mass is probably too light.", "The remaining notes are on the crystal's structure and ground state.", "In r²SCAN, a gap as narrow as this crystal's is often half the real one, or less."]}, "run_times": {"this_property": ["r²SCAN single point with band energies, 5 runs (7 atoms, 243 k-points): from 11 s (bands at 1 k-point) to 25 s (bands at 246 k-points) on 4 vCPUs (Intel Xeon), summing to 85 s.", "r²SCAN single point with band energies, 2 runs (7 atoms, 243 k-points, bands at 320 k-points): 7 to 12 s each on 16 vCPUs (Intel Xeon).", "BoltzTraP2, band interpolation and Boltzmann transport (7 atoms, 5 bands, 671 irreducible k-points): 25 s on 4 vCPUs (AMD EPYC).", "Together these used 12 vCPU-minutes."]}}